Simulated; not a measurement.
{"formula": "Y3ZrO6", "space_group": "R-3", "property": "surface energy and band edges", "of": {"face": "(2 1 -3 1)", "terminations": ["O, with 2 O at 0.27 Å beneath it as cut", "O, with Zr at 0.49 Å beneath it as cut"]}, "method": {"name": "r²SCAN on a slab, with HSE06 for the band edges that are marked so", "program": "dft", "known_error": "In our tests on ten faces, ionisation energies were on average 0.4 eV off in HSE06 and 0.8 in r²SCAN, and up to 1.1 and 1.7 too low (MgO), and seven faces' affinities 0.3 and 0.4 eV off on average, and up to 0.9 and 1.2; the surface energy is untested."}, "notes": ["The cut isn't flat, but goes round some atoms.", "The cut breaks 11.4 Y–O (2.28 to 2.36 Å) and 4.1 Zr–O (2.09 to 2.25 Å) bonds per nm², for the two new faces together.", "The slab's two sides differ, so its energy and stress are their means, and any pair of numbers is in the order of the terminations.", "The slab is bare and stoichiometric. A learned potential (PET-OMat) chose its cut and starting positions, from which r²SCAN relaxed it, with its middle held. A reconstruction may have been missed."], "caution": "Some of these results are doubtful; see the notes after them.", "values": {"mean_surface_energy_J_per_m2": null, "ionisation_energy_eV": [2.72, 2.77], "electron_affinity_eV": [2.53, 2.58], "ionisation_energy_hse06_eV": [2.85, 2.91], "electron_affinity_hse06_eV": [2.39, 2.45], "mean_tensile_surface_stress_averaged_over_directions_N_per_m": 0.8, "outer_atoms_move_out_from_slab_middle_A": [{"O": -0.35}, {"O": -0.1}]}, "structure": {"cell": {"a": 9.476, "c": 11.17}, "sites": [["Y", "18f", 0.0368, 0.256, 0.2166], ["Zr", "3a", 0, 0, 0], ["Zr", "3b", 0, 0, 0.5], ["O", "18f", 0.0289, 0.2278, 0.4151], ["O", "18f", 0.032, 0.1871, 0.8849]], "relaxed_in": "r²SCAN", "starting_structure": "a calculated one from the Alexandria database", "slab": {"atoms": 120, "thickness_A": 17.9, "surface_cell": {"a": 6.62, "b": 14.65, "gamma": 92.0}}}, "ground_state": {"method": "r²SCAN", "program": "dft", "energy_above_hull_meV_per_atom": 88, "magnetic_order": "none"}, "notes_on_the_results": {"notes": ["Relaxed in a learned potential, the crystal would itself distort in this face's cell. That may have lowered the surface energy by up to 0.11 J/m², so it isn't given as a value. The slab's free planes may have distorted too, so its other values are less sure.", "Another cut of this face, which the learned potential puts about as low or lower, wasn't calculated to the end or failed a check.", "The remaining notes are on the crystal's structure and ground state.", "In r²SCAN, a gap as narrow as this crystal's is often half the real one, or less."]}, "run_times": {"this_property": ["The learned potential PET-OMat, first guess at the structure, which DFT may not use (20 atoms): 12 s on 4 vCPUs (AMD EPYC).", "The learned potential PET-OMat, screening and relaxations of candidate slabs, 4 runs (at most 128 atoms): from 87 s (1 face) to 6.4 min (14 faces) on 16 vCPUs (Intel Xeon), summing to 12 min.", "r²SCAN relaxation in a fixed cell, 10 runs (cell with vacuum): from 88 s (60 atoms, 24 k-points, 6 steps) to 9.1 min (100 atoms, 24 k-points, 9 steps) on 16 vCPUs, summing to 37 min.", "r²SCAN single point, 21 runs: from 13 s (60 atoms, 6 k-points, cell with vacuum) to 10 min (100 atoms, 54 k-points, cell with vacuum) on 16 vCPUs, summing to 60 min.", "r²SCAN single point, 2 runs (20 atoms, 120 k-points): 36 to 39 s each on 4 vCPUs (Intel Xeon).", "HSE06 single point with band energies (20 atoms, 54 k-points, bands at 2 k-points): 30 s on 16 vCPUs (Intel Xeon).", "r²SCAN single point with band energies, 2 runs (20 atoms, bands at 1 k-point): 12 s (54 k-points) and 12 s (81 k-points) on 4 vCPUs (AMD EPYC).", "r²SCAN single point with band energies, 2 runs (bands at 17 k-points, cell with vacuum): 2.1 min (120 atoms, 10 k-points) and 2.2 min (100 atoms, 15 k-points) on 16 vCPUs.", "HSE06 single point, 4 runs (cell with vacuum): from 3.3 min (60 atoms, 6 k-points) to 10 min (80 atoms, 6 k-points) on 16 vCPUs (Intel Xeon), summing to 28 min.", "Together these used 38 vCPU-hours.", "These runs were for 5 cuts of its faces together."]}}